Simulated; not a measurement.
{"formula": "Nb3Co3C", "space_group": "Fd-3m", "property": "relaxed structure and formation energy", "method": {"name": "r²SCAN", "program": "dft", "known_error": "On magnetic metals in our tests, it missed measured formation enthalpies by 0.08 eV per atom and volumes by 2% on average. Its competing phases and elements may have used one too. Put on one zero, their energies agreed within 0.13 meV per atom in nine of ten, but about one magnetic run in fifty ended in another state."}, "notes": ["A learned potential took the relaxation's first steps, and DFT finished it. No distortion of lower symmetry was looked for, except any that an order of spins or orbitals brings, so the crystal may be unstable against one.", "The hull is built from a list of measured and predicted phases of these elements, in the same method. Most of those were relaxed by a learned potential and then loosely by DFT, which in a few left the potential's cell as it was.", "In our tests the cohesive energies of 22 transition metals missed by 0.4 eV per atom on average, and a compound carries its elements' errors in proportion.", "The states at the Fermi level are averaged over about 0.1 eV.", "A label such as Co1 counts that element's sites, in the structure's order.", "Our list of phases has no other structure of this formula, so none was compared.", "r²SCAN puts the magnetic metals Cr, Fe and Co too low in energy beside many of their compounds, so one that has been made can seem unstable, most of all where that element is among its competing phases. In our tests, the formation energies of CoSb, Co₂P, Zr₂Co, HfCo₂, FeGe, FeSi and Cr₃Si lay about 0.1 to 0.2 eV per atom above measured ones, but those of Pt's alloys with Cr or Fe (CrPt₃, FePt, FePt₃ and Fe₃Pt) lay about as far below.", "r²SCAN can give a metal moments that are too large, or that the real one lacks, and can choose the wrong order."], "structure": {"origin_choice": 2, "cell": {"a": 11.373}, "sites": [["Nb", "48f", 0.4322, 0.125, 0.125], ["Co", "16c", 0, 0, 0], ["Co", "32e", 0.2012, 0.2012, 0.2012], ["C", "16d", 0.5, 0.5, 0.5]], "relaxed_in": "r²SCAN", "before_relaxation": {"source": "a calculated one from the Materials Project", "space_group": "Fd-3m", "origin_choice": 2, "cell": {"a": 11.356}, "sites": [["Nb", "48f", 0.4257, 0.125, 0.125], ["Co", "16c", 0, 0, 0], ["Co", "32e", 0.2022, 0.2022, 0.2022], ["C", "16d", 0.5, 0.5, 0.5]]}}, "values": {"formation_energy_eV_per_atom": -0.254, "energy_above_hull_meV_per_atom": 36, "cohesive_energy_eV_per_atom": 6.12, "band_gap_eV": 0.0, "states_at_fermi_level_per_eV_per_atom": 0.83, "unenhanced_sommerfeld_coefficient_mJ_per_K2_per_mol_of_atoms": 1.97, "density_g_per_cm3": 8.44, "volume_Å3_per_atom": 13.14, "magnetic_order": "ferromagnetic", "kind_of_order_is_decided_in_this_method": true, "net_moment_μB_per_formula_unit": 4.38, "dimensions_of_bonding": 3, "is_polar": false, "nearest_neighbours_Å": {"Nb–C": 2.15, "Co–Co": 2.42}, "neighbours": {"Nb": "2 C at 2.15 Å (138° apart), 6 Co (2 at 2.80, 2 at 2.89 and 2 at 2.90 Å) and 8 Nb (4 at 2.99 and 4 at 3.10 Å)", "Co1": "6 Co at 2.42 Å and 6 Nb at 2.89 Å [icosahedron]", "Co2": "6 Co (3 at 2.42 and 3 at 2.45 Å) and 6 Nb (3 at 2.80 and 3 at 2.90 Å) [icosahedron]", "C": "6 Nb at 2.15 Å [CNb₆ octahedron]"}, "lowest_mixture_of_other_formulas": [{"formula": "Nb2C", "space_group": "Pnma", "share_of_atoms": 0.429, "formation_energy_eV_per_atom": -0.591, "structure_is_from": "the Materials Project"}, {"formula": "NbCo", "space_group": "Pm-3m", "share_of_atoms": 0.286, "formation_energy_eV_per_atom": -0.127, "structure_is_from": "the Materials Project"}, {"formula": "Co", "share_of_atoms": 0.286}], "energy_above_that_mixture_meV_per_atom": 36}, "notes_on_the_results": {"notes": ["The formation energy is relative to bcc Nb, ferromagnetic fcc Co (lower in r²SCAN than its usual form) and graphite.", "The relaxed crystal is itself among the listed phases, one from the Materials Project, and the Materials Project or the COD lists a sample in its space group."]}, "run_times": {"relaxation_and_ground_state": ["The learned potential PET-OMat, first guess at the structure, which DFT may not use (28 atoms): 9 s on 4 vCPUs (AMD EPYC).", "r²SCAN single point, 10 runs (28 atoms): from 8 s (5×5×5 k-mesh, light settings) to 2.5 min (245 k-points, spin-polarised) on 4 vCPUs, summing to 10 min.", "r²SCAN single point, 3 runs (spin-polarised, light settings): from 11 s (28 atoms, 128 k-points) to 1.9 min (56 atoms, 64 k-points) on 16 vCPUs (AMD EPYC), summing to 3.6 min.", "r²SCAN relaxation (28 atoms, 5×5×5 k-mesh, spin-polarised, 7 steps): 2.2 min on 4 vCPUs (Intel Xeon Platinum 8488C).", "r²SCAN relaxation (28 atoms, 5×5×5 k-mesh, spin-polarised, 6 steps): 5 s on one H100 GPU.", "r²SCAN single point, with its SCF unconverged (28 atoms, 5×5×5 k-mesh, spin-polarised, light settings): 17 min on 4 vCPUs (Intel Xeon 6975P-C).", "r²SCAN single point (28 atoms, 5×5×5 k-mesh, spin-polarised, light settings): 69 s on one H100 GPU.", "r²SCAN single point with band energies (28 atoms, 6×6×6 k-mesh, bands at 29 k-points, spin-polarised): 4 s on one H100 GPU.", "Together these used 2.9 vCPU-hours and 78 s of an H100."]}}